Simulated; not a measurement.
{"formula": "Zr6C5", "space_group": "C2/m", "property": "plasma frequency and Fermi velocity", "method": {"name": "r²SCAN", "program": "The DFT code and BoltzTraP2 26.3.1", "known_error": "In our tests on 28 metals, its plasma frequencies missed the measured ones by 13% in the median and were mostly too high, most of all in the magnets Fe and FeSn, at 1.7 and 2.6 times the measured."}, "notes": ["BoltzTraP2 interpolated the bands from 433 irreducible k-points. The sums over the Fermi surface are at 300 K, without spin–orbit coupling. The plasma frequency is Drude's, unscreened. All electrons are taken to have one mean free path λ, which isn't calculated. Correlations that make electrons heavier are left out."], "structure": {"cell": {"a": 5.786, "b": 10.001, "c": 5.786, "beta": 109.57}, "sites": [["Zr", "4i", 0.2385, 0, 0.7621], ["Zr", "8j", 0.2404, 0.1742, 0.2459], ["C", "2a", 0, 0, 0], ["C", "4g", 0, 0.3314, 0], ["C", "4h", 0, 0.1667, 0.5]], "relaxed_in": "r²SCAN", "starting_structure": "a calculated one from the Alexandria database"}, "values": {"plasma_frequency_eV": 3.45, "rms_fermi_velocity_1e5_m_per_s": 5.24, "resistivity_times_mean_free_path_1e-16_ohm_m2": 22.4, "lowest_plasma_frequency_eV": 2.92, "highest_plasma_frequency_eV": 3.88, "resistivity_times_mean_free_path_along_best_axis_1e-16_ohm_m2": 17.9, "resistivity_times_mean_free_path_along_worst_axis_1e-16_ohm_m2": 30.6}, "ground_state": {"method": "r²SCAN", "program": "dft", "energy_above_hull_meV_per_atom": 0, "magnetic_order": "none"}, "notes_on_the_results": {"notes": ["The plasma frequency is 3.88 eV along b, 3.49 at 20° from a and 2.92 at 20° from the normal to the ab plane, with a root mean square of 3.45.", "The resistivity times λ is 17.9 × 10⁻¹⁶ Ω m² along b, 22.1 at 17° from a and 30.6 at 17° from the normal to the ab plane, with a harmonic mean of 22.4."]}, "run_times": {"this_property": ["r²SCAN single point with band energies, 3 runs (11 atoms, 288 k-points): from 8 s (bands at 150 k-points) to 15 s (bands at 433 k-points) on 16 vCPUs (AMD EPYC), summing to 34 s.", "BoltzTraP2, band interpolation and Boltzmann transport, 2 runs (11 atoms, 3 bands): 4 s (150 irreducible k-points) and 4 s (433 irreducible k-points) on 4 vCPUs (AMD EPYC).", "Together these used 9.6 vCPU-minutes."]}}